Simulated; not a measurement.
{"formula": "Nb2Mn21C6", "space_group": "Fm-3m", "property": "Bader charges", "method": {"name": "r²SCAN, with Bader's analysis of the density", "program": "our DFT code", "known_error": "In our tests on over 100 crystals, our DFT code's and VASP's mean charges of an element differed by 0.01 e in the median, and by about 0.3 e at most, in perchlorates, where our DFT code's match a calculation with all the electrons."}, "notes": ["Sites are numbered by element in the order of the structure's list, and are given only where an element's atoms differ by 0.05 e or more.", "A range is over the atoms of one site, which the magnetic order or its distortion makes unlike.", "A Bader charge is not an oxidation state: in a salt it's usually smaller, and in an alloy it also counts how the atoms share the space.", "Our own script averages the atoms' charges, and gives any maximum of the density on a bond between two like atoms of a non-metal or metalloid to those atoms.", "Electrons between the atoms, as in an electride, count as an atom's unless the density has a maximum there.", "The remaining notes are on the crystal's structure and ground state.", "A non-collinear magnetic order, of which none was calculated, may be lower.", "r²SCAN can give a metal moments that are too large, or that the real one lacks, and can choose the wrong order.", "r²SCAN's large moments on Mn made several metals' volumes over 5% too large in our tests."], "caution": "The crystal's structure or ground state is in some doubt; see the notes after the results.", "values": {"mean_charges_e": {"Nb": 0.87, "Mn": 0.35, "C": -1.5}, "charges_of_unlike_sites_e": {"Mn1": 0.18, "Mn2": {"from": 0.3, "to": 0.49}, "Mn3": {"from": 0.31, "to": 0.42}}, "mean_basin_volumes_Å3": {"Nb": 14.2, "Mn": 10.9, "C": 9.8}}, "structure": {"cell": {"a": 10.806}, "sites": [["Nb", "8c", 0.25, 0.25, 0.25], ["Mn", "4a", 0, 0, 0], ["Mn", "32f", 0.3858, 0.3858, 0.3858], ["Mn", "48h", 0, 0.1702, 0.1702], ["C", "24e", 0.282, 0, 0]], "relaxed_in": "r²SCAN", "starting_structure": "a calculated one from the Alexandria database"}, "ground_state": {"method": "r²SCAN", "program": "our DFT code", "energy_above_hull_meV_per_atom": 148, "magnetic_order": "ferrimagnetic", "kind_of_order_is_decided_in_this_method": false}, "notes_on_the_results": {"notes": ["The remaining notes are on the crystal's structure and ground state.", "The magnetic order is undecided, since the lowest states are too close to rank with confidence.", "In its magnetic order, a distortion strains the crystal by up to 0.9% and shifts atoms by up to 0.08 Å, which is averaged out in the structure that is given."]}, "run_times": {"this_property": ["Our DFT code, r²SCAN single point with Bader charges (29 atoms, 432 k-points, spin-polarised): 13 min on 16 vCPUs (Intel Xeon)."]}}